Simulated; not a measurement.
{"formula": "Ni2ZnGa2", "space_group": "P-3m1", "property": "Bader charges", "method": {"name": "r²SCAN, with Bader's analysis of the density", "program": "our DFT code", "known_error": "In our tests on over 100 crystals, our DFT code's and VASP's mean charges of an element differed by 0.01 e in the median, and by about 0.3 e at most, in perchlorates, where our DFT code's match a calculation with all the electrons."}, "notes": ["A Bader charge is not an oxidation state: in a salt it's usually smaller, and in an alloy it also counts how the atoms share the space.", "Our own script averages the atoms' charges, and gives any maximum of the density on a bond between two like atoms of a non-metal or metalloid to those atoms.", "Electrons between the atoms, as in an electride, count as an atom's unless the density has a maximum there."], "structure": {"cell": {"a": 4.014, "c": 4.836}, "sites": [["Ni", "2d", "1/3", "2/3", 0.1472], ["Zn", "1a", 0, 0, 0], ["Ga", "2d", "1/3", "2/3", 0.6464]], "relaxed_in": "r²SCAN", "starting_structure": "a calculated one from the Alexandria database"}, "values": {"mean_charges_e": {"Ni": -0.42, "Zn": 0.28, "Ga": 0.28}, "mean_basin_volumes_Å3": {"Ni": 12.9, "Zn": 12.4, "Ga": 14.6}}, "ground_state": {"method": "r²SCAN", "program": "our DFT code", "energy_above_hull_meV_per_atom": 29, "magnetic_order": "none"}, "run_times": {"this_property": ["Our DFT code, r²SCAN single point with Bader charges (5 atoms, 1,470 k-points): 21 s on 4 vCPUs (AMD EPYC)."]}}